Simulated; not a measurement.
{"formula": "K4Ti4OI12", "space_group": "Cm", "property": "effective masses", "method": {"name": "r²SCAN+U+rVV10 without spin–orbit coupling or phonons, as the bare bands' conductivity masses, averaged over each edge's carriers at 300 K", "program": "The DFT code and BoltzTraP2 26.3.1"}, "notes": ["A carrier's mass is the harmonic mean over directions.", "The distance to the next band is the least at one k-point, among the states within 0.1 eV of the edge.", "The masses are averaged over magnetic domains.", "Spin–orbit coupling on its heavy atoms can change the masses markedly.", "The moments are held in their order, which a real crystal may have lost at 300 K. Another order, even of nearly the same energy, can halve or double a heavy mass.", "Values are capped at 50 mₑ. A heavier mass is only rough, and the interpolation's noise can make it far too light.", "These masses can depend strongly on the U, and with the same U two codes differed by a quarter in one of our tests. Real carriers in such a crystal may hop as small polarons, which are left out.", "The remaining notes are on the crystal's structure and ground state.", "In our tests on five chlorides and bromides, the gap in r²SCAN with a U was up to 1.5 eV too narrow.", "r²SCAN+U+rVV10 can choose the wrong magnetic order, or give one to a crystal that really has none.", "A U can give moments to a compound with one d electron that really has none, as it does the metal SrVO₃, and VO₂, whose ions really pair.", "With a U, an order of the d orbitals can distort a crystal far more than it really does."], "caution": "Some of these results are doubtful; see the notes after them.", "values": {"electron_mass_mₑ": 38, "electron_masses_by_direction_mₑ": {"at 14° from the normal to the bc plane": 24, "at 14° from c": "over 50", "along b": "over 50"}, "electron_density_of_states_mass_mₑ": 7.5, "effective_density_of_conduction_states_at_300_K_per_cm3": 5.2e+20, "distance_to_the_next_conduction_band_of_its_spin_eV": 0.03, "hole_mass_mₑ": 6.6, "hole_masses_by_direction_mₑ": {"at 6° from c": 4.2, "at 6° from the normal to the bc plane": 7.1, "along b": 13}, "hole_density_of_states_mass_mₑ": 4.3, "effective_density_of_valence_states_at_300_K_per_cm3": 2.2e+20, "distance_to_the_next_valence_band_of_its_spin_eV": 0.03}, "structure": {"cell": {"a": 19.452, "b": 7.971, "c": 13.704, "beta": 134.72}, "sites": [["K", "2a", 0, 0, 0], ["K", "2a", 0.1644, 0, 0.5299], ["K", "2a", 0.3987, 0, 0.1646], ["K", "2a", 0.7651, 0, 0.3589], ["Ti", "2a", 0.4311, 0, 0.5854], ["Ti", "2a", 0.5523, 0, 0.878], ["Ti", "2a", 0.6174, 0, 0.6514], ["Ti", "2a", 0.7307, 0, 0.9394], ["O", "2a", 0.5868, 0, 0.7681], ["I", "2a", 0.225, 0, 0.3445], ["I", "2a", 0.5209, 0, 0.0554], ["I", "2a", 0.6438, 0, 0.4691], ["I", "2a", 0.9362, 0, 0.1825], ["I", "4b", 0.2002, 0.2518, 0.0568], ["I", "4b", 0.2632, 0.2523, 0.825], ["I", "4b", 0.4068, 0.25, 0.7062], ["I", "4b", 0.4661, 0.2465, 0.4727]], "relaxed_in": "r²SCAN+U+rVV10 (U = 1.4 eV on Ti)", "starting_structure": "a calculated one from the Materials Project"}, "ground_state": {"method": "r²SCAN+U+rVV10", "program": "dft", "energy_above_hull_meV_per_atom": 32, "magnetic_order": "antiferromagnetic"}, "notes_on_the_results": {"notes": ["Electrons: 24.0 mₑ at 14° from the normal to the bc plane, 52 at 14° from c and 53 along b, with a harmonic mean of 37.7. Their density-of-states mass, with all bands and valleys, is 7.51 mₑ. At the edge's own wavevector, the next band of its spin lies 0.08 eV higher. Among the states within 0.1 eV of the edge, that vertical distance falls to about 0.03 eV.", "The magnetic cell is twice as large as the crystal's primitive cell. That folds the bands, so the next band can be the same one, brought from another wavevector.", "The remaining notes are on the crystal's structure and ground state.", "The crystal's relaxation began in space group I4/m with 21 atoms in the primitive cell, and didn't keep that symmetry.", "Against the structure on which the magnetic orders were first compared, the lowest one's relaxation shifts atoms by up to 0.11 Å."], "on_the_method": {"known_error": "We have no test on magnets or on bands as narrow as its electrons' and holes', whose masses depend strongly on the functional and the U, and whose real carriers often hop as small polarons."}}, "run_times": {"this_property": ["r²SCAN+U+rVV10 single point with band energies, 6 runs (42 atoms, 36 k-points, spin-polarised): from 5.5 min (bands at 23 k-points) to 18 min (bands at 197 k-points) on 16 vCPUs (AMD EPYC), summing to 88 min.", "BoltzTraP2, band interpolation and Boltzmann transport (42 atoms, 18 bands, 180 irreducible k-points): 5 s on 4 vCPUs (AMD EPYC).", "Together these used 23 vCPU-hours."]}}